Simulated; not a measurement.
{"formula": "Na3AsS3", "space_group": "P2_13", "property": "electric field gradients and quadrupole couplings", "method": {"name": "r²SCAN", "program": "dft", "known_error": "In our tests on 74 crystals, 83 quadrupole couplings of various elements lay typically 10% from the measured ones, and within 25% four times in five, though small ones can be far off."}, "notes": ["The gradients are for atoms at rest. Vzz is the tensor's principal value of largest size. A coupling is the size of eQVzz/h, for the isotope's tabulated quadrupole moment Q (Stone, IAEA, INDC(NDS)-0833, 2021). A site's number counts its element's sites in the structure's order.", "The remaining notes are on the crystal's structure and ground state.", "The gap in r²SCAN is typically 20 to 30% too narrow, by our tests."], "caution": "The crystal's structure or ground state is in some doubt; see the notes after the results.", "values": {"sites": {"Na1": {"Vzz_1e21_V_per_m2": -0.23, "asymmetry": 0.0, "isotope": "23Na", "quadrupole_coupling_size_MHz": 0.587, "highest_NQR_line_MHz": 0.293}, "Na2": {"Vzz_1e21_V_per_m2": -0.086, "asymmetry": 0.0, "isotope": "23Na", "quadrupole_coupling_size_MHz": 0.216, "highest_NQR_line_MHz": 0.108}, "Na3": {"Vzz_1e21_V_per_m2": -0.053, "asymmetry": 0.0, "isotope": "23Na", "quadrupole_coupling_size_MHz": 0.133, "highest_NQR_line_MHz": 0.067}, "As": {"Vzz_1e21_V_per_m2": -18.1, "asymmetry": 0.0, "Vzz_axis": "along ⟨111⟩", "isotope": "75As", "quadrupole_coupling_size_MHz": 136, "highest_NQR_line_MHz": 68.0}, "S": {"Vzz_1e21_V_per_m2": 16.2, "asymmetry": 0.08, "isotope": "33S", "quadrupole_coupling_size_MHz": 27.1, "highest_NQR_line_MHz": 13.6}}}, "structure": {"cell": {"a": 8.533}, "sites": [["Na", "4a", 0.0814, 0.0814, 0.0814], ["Na", "4a", 0.3115, 0.3115, 0.3115], ["Na", "4a", 0.8183, 0.8183, 0.8183], ["As", "4a", 0.5278, 0.5278, 0.5278], ["S", "12b", 0.0016, 0.2245, 0.3948]], "relaxed_in": "r²SCAN", "starting_structure": "a measured one from the Crystallography Open Database"}, "ground_state": {"method": "r²SCAN", "program": "dft", "energy_above_hull_meV_per_atom": 0, "magnetic_order": "none"}, "notes_on_the_results": {"notes": ["Among the atoms of As, Vzz lies along 4 different directions.", "By Löwdin's projections, As's p orbital along the axis of Vzz holds 1.18 electrons, and the two across it 0.83 each on average. These counts move charge from anions to cations, so they compare only between sites with like neighbours, and to about 0.03 electron. In our tests such counts followed large changes of a gradient, but not always those of about 10%.", "The remaining notes are on the crystal's structure and ground state.", "Learned potentials relaxed some other structures of this formula and put them higher, and DFT didn't calculate them, so one may still be lower."]}, "run_times": {"this_property": ["r²SCAN single point with electric field gradients (28 atoms, 54 k-points): 21 s on 4 vCPUs (AMD EPYC).", "r²SCAN single point (28 atoms, 54 k-points): 32 s on 4 vCPUs (AMD EPYC).", "Together these used 3.5 vCPU-minutes."]}}